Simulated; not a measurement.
{"formula": "BaGa2Se4", "space_group": "Cccm", "property": "doping limits", "method": {"name": "r²SCAN+rVV10 supercells of the charged native defects, at one k-point, corrected for their size, and set against HSE06's band edges", "program": "VASP 6.6.1, with our DFT code for the band edges and the permittivity, and pydefect 0.10.1 for the correction", "known_error": "Where two crystals' limits differed by 0.75 eV or more, the one with the lower value had reached the higher measured carrier density in 26 of 26 p-type pairs, mostly against three oxides, and 36 of 47 n-type ones, and in wide gaps the limits can be too hopeful by 0.7 eV or more."}, "notes": ["The limits are from vacancies of Ba, Ga and Se; interstitial Ba, Ga and Se; the antisites Se on Ba, Se on Ga, Ba on Se, Ga on Se and Ga on Ba. Net charges are in brackets, with any spin. With its electrons paired, each is taken at its usual charges, or, if it has none, at growing charges of both signs, up to one that is too great for it, and beyond 4 only as far as its ions' full charges lead. Unpaired electrons are tried where one of those states has a level for them. A listed state needn't be the defect's stable one anywhere in the gap, and at a high charge may include carriers that the host traps beside it. The supercell has 56 atoms, and its images lie 12.5 Å apart. There, at one mean-value k-point, away from Γ, VASP relaxed 84 defect structures with PBEsol, and then, with r²SCAN+rVV10, each defect's best at each charge that it held. A relaxation stops, often at its first step in the second functional, once it is predicted to gain under 4 meV more in the first or 8 meV in the second, and that gain is counted. One that runs out of steps may have up to 50 meV left. The size correction (after Kumagai and Oba) uses a static permittivity of 8.0 to 10.9 by axis.", "A limit is the Fermi level at which the first of these native defects costs nothing, and says nothing of whether a dopant dissolves or is shallow.", "The remaining notes are on the crystal's structure and ground state.", "The gap in r²SCAN+rVV10 is typically 20 to 30% too narrow, by our tests."], "caution": "Some of these results are doubtful; see the notes after them.", "structure": {"cell": {"a": 6.269, "b": 11.285, "c": 11.334}, "sites": [["Ba", "4a", 0, 0, 0.25], ["Ga", "8l", 0.0007, 0.2573, 0], ["Se", "8k", 0.25, 0.25, 0.163], ["Se", "8l", 0.2405, 0.9131, 0]], "relaxed_in": "r²SCAN+rVV10", "starting_structure": "a calculated one from the Materials Project"}, "values": {"host_band_gap_eV": 2.81, "p_type_limit_above_valence_band_eV": 0.15, "n_type_limit_below_conduction_band_eV": -0.06, "growth_for_these_limits": "the best for each doping", "are_only_lower_bounds": true}, "ground_state": {"method": "r²SCAN+rVV10", "program": "our DFT code", "energy_above_hull_meV_per_atom": 0, "magnetic_order": "none"}, "notes_on_the_results": {"notes": ["Aligned by the mean electrostatic potential, HSE06's valence-band top lies 0.29 eV below r²SCAN+rVV10's, and its conduction-band bottom 0.33 eV above r²SCAN+rVV10's, whose gap is 2.19 eV with the supercell's settings. The chemical potentials are bounded by the crystal's competing phases, calculated in our DFT code with r²SCAN+rVV10 at 0 K. Any lower form of its own formula is ignored.", "p-type limit: 0.15 eV, counted from the valence-band top into the gap. With the Fermi level there, interstitial Ba (2+) costs nothing. The mean of this limit and that from DD-RSH-CAM's edge is too near zero to tell whether p-type doping is hindered. This is in the growth that favours p-type doping most, with chemical potentials, counted from the elements at 0 K, of −5.47 eV for Ba, −1.72 eV for Ga and 0.00 eV for Se, in equilibrium with elemental Se and solid BaGa₄Se₇ from the Materials Project.", "In that growth, with the Fermi level at the valence-band top, the formation energies, in the order in which the donors would pin it, are −0.30 eV for interstitial Ba (2+), 1.00 eV for Se on Ga (3+), 1.02 eV for interstitial Ga (3+), 0.84 eV for the Se vacancy (2+), 0.85 eV for Se on Ga (2+, spin 1/2), 0.88 eV for interstitial Ga (2+, spin 1/2), 2.09 eV for Ba on Se (4+), 2.01 eV for Se on Ba (3+, spin 1/2), 1.46 eV for Se on Ba (2+), 0.73 eV for Se on Ga (+), 2.25 eV for Ba on Se (3+, spin 1/2), 2.46 eV for Ga on Se (3+), 0.85 eV for interstitial Ga (+), 1.11 eV for Se on Ba (+, spin 1/2), 2.42 eV for Ba on Se (2+), 1.40 eV for Ga on Ba (+), 3.22 eV for Ga on Se (2+, spin 1/2), 1.73 eV for the Se vacancy (+, spin 1/2), 3.71 eV for Ga on Se (+) and 4.40 eV for Ba on Se (+, spin 1/2). Where a defect costs more at a greater charge, by these energies it never takes that charge with the Fermi level in the gap. Interstitial Ba (2+) has 8 Se at 3.33 to 3.36 Å, 2 Ba at 3.78 Å and 4 Ga at 3.93 Å.", "n-type limit: −0.06 eV, counted from the conduction-band bottom into the gap, and so inside the band. Only with the Fermi level there would the Ba vacancy (2−) cost nothing. In a gap this wide, the error in that edge leaves it open whether n-type doping is hindered. This is in the growth that favours n-type doping most, with chemical potentials, counted from the elements at 0 K, of −3.51 eV for Ba, 0.00 eV for Ga and −1.35 eV for Se, in equilibrium with elemental Ga and solid Ba₂Ga₂Se₅ (structure by analogy). The limit depends on how stable solid Ba₂Ga₂Se₅ really is, for which only a predicted structure was used.", "In that growth, with the Fermi level at the conduction-band bottom, the formation energies, in the order in which the acceptors would pin it, are 0.12 eV for the Ba vacancy (2−), 0.91 eV for the Ga vacancy (3−), 0.51 eV for Ga on Ba (−), 1.22 eV for the Se vacancy (2−), 2.24 eV for Ga on Se (3−), 1.74 eV for the Ga vacancy (2−, spin 1/2), 1.76 eV for Ga on Se (2−, spin 1/2), 4.05 eV for Se on Ba (4−), 2.03 eV for interstitial Se (2−), 1.29 eV for the Se vacancy (−, spin 1/2), 5.37 eV for Ba on Se (4−), 2.82 eV for Se on Ba (2−), 1.70 eV for Ga on Se (−), 3.56 eV for Ba on Se (2−), 2.04 eV for interstitial Se (−, spin 1/2), 2.45 eV for the Ba vacancy (−, spin 1/2) and 3.41 eV for Se on Ba (−, spin 1/2). Where a defect costs more at a greater charge, by these energies it never takes that charge with the Fermi level in the gap. Around the Ba vacancy (2−), its 8 nearest Se (at first 3.37 Å away) move about 0.05 Å inwards, and its 4 nearest Ga (at first 4.06 Å away) move about 0.1 Å inwards.", "HSE06 often falls short in a gap this wide. DD-RSH-CAM, a hybrid whose exact exchange follows the crystal's screening in r²SCAN, puts the band edges 3.4 eV apart, by our DFT code and without spin–orbit coupling. With its edges in place of HSE06's, the same defects would give a p-type limit of 0.44 eV and an n-type limit of 0.29 eV. In our tests on four oxides and nitrides, published n-type limits lay within about 0.2 eV of DD-RSH-CAM's, and three p-type ones between the two hybrids'.", "Se on Ba (4+), Ga on Se (5+) and Ga on Se (4+) are left out, since each doesn't hold that charge here, and takes electrons from the valence band or from distant atoms. Se on Ba (3−), Ba on Se (−) and Ba on Se (3−) are left out, since each doesn't hold that charge here, and gives electrons to the conduction band or to distant atoms. Whether a defect holds a charge was tested only in PBEsol or r²SCAN, so a state that is left out might be held with the Fermi level between r²SCAN's band edge and HSE06's. Both limits lie beyond r²SCAN's own band edges, so such a state could pin the Fermi level sooner. A hole or an electron in a wide orbital that is made of a band's own states is taken to move with that band's edge from r²SCAN to HSE06. The formation energies above include that change, which is 0.29 eV for Se on Ba (3+, spin 1/2), 0.29 eV for Se on Ba (+, spin 1/2) and 0.29 eV for the Ba vacancy (−, spin 1/2).", "A separate study of interstitial Se found a state at a charge of +2 that isn't counted here. In the same growth it would put the p-type limit at 0.48 eV, so the one that is given may be too hopeful."]}, "run_times": {"this_property": ["Our DFT code, r²SCAN single point, 2 runs (14 atoms): 8 s (24 k-points) and 24 s (108 k-points) on 4 vCPUs.", "Our DFT code, r²SCAN single point with band energies, 3 runs (14 atoms, 24 k-points): from 9 s (bands at 6 k-points) to 20 s (bands at 50 k-points) on 4 vCPUs, summing to 45 s.", "Our DFT code, HSE06 single point with band energies (14 atoms, 24 k-points, bands at 2 k-points): 2.6 min on 16 vCPUs (Intel Xeon).", "Our DFT code, r²SCAN single point with band energies (14 atoms, 75 k-points, bands at 4 k-points): 24 s on 4 vCPUs (Intel Xeon).", "Our DFT code, r²SCAN DFPT Γ-point phonons, permittivity and Born charges with their ground state (14 atoms, 48 k-points, further k-points of its own for the field's response): 2.1 min on 16 vCPUs (Intel Xeon).", "pydefect, finite-size charge corrections, 121 runs: 2 to 4 s each on 4 vCPUs, summing to 4.7 min.", "Our DFT code, r²SCAN DFPT permittivity and Born charges with their ground state (14 atoms, 48 k-points, further k-points of its own for the field's response): 32 s on 16 vCPUs (AMD EPYC).", "Our DFT code, RPA@r²SCAN dielectric matrix at one q-point with its ground state (14 atoms, 3 k-points, 1,672 empty bands, 150 eV screening cutoff): 2.0 min on 16 vCPUs (Intel Xeon).", "Our DFT code, DD-RSH-CAM single point (14 atoms, 24 k-points): 2.4 min on 16 vCPUs (Intel Xeon).", "Our DFT code, DD-RSH-CAM's screened stand-in single point with band energies (14 atoms, 24 k-points, bands at 2 k-points): 3.6 min on 16 vCPUs (Intel Xeon).", "Its runs, timed or not, include those on the perfect crystal, and any on an element, but not those behind its hull of competing phases."]}}